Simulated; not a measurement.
{"formula": "PdAg", "space_group": "C2/m", "property": "electric field gradients and quadrupole couplings", "method": {"name": "r²SCAN", "program": "our DFT code", "known_error": "In our tests on 74 crystals, 83 quadrupole couplings of various elements lay typically 10% from the measured ones, and within 25% four times in five, though small ones can be far off."}, "notes": ["The gradients are for atoms at rest. Vzz is the tensor's principal value of largest size. A coupling is the size of eQVzz/h, for the isotope's tabulated quadrupole moment Q (Stone, IAEA, INDC(NDS)-0833, 2021).", "The gradient at Pd is what is left of large parts that cancel. In our repeats of gradients over 0.3 × 10²¹ V/m² that passed our other checks, our DFT code's and VASP's sizes differed by over a quarter at 3 of 36 sites of Pd and 12 of 55 of Pt."], "caution": "Some of these results are doubtful; see the notes after them.", "structure": {"cell": {"a": 9.372, "b": 2.842, "c": 4.886, "beta": 100.36}, "sites": [["Pd", "4i", 0.1273, 0, 0.3782], ["Ag", "4i", 0.377, 0, 0.1278]], "relaxed_in": "r²SCAN", "starting_structure": "a calculated one from the Alexandria database"}, "values": {"sites": {"Pd": {"Vzz_1e21_V_per_m2": 0.69, "asymmetry": 0.75, "Vzz_axis": "at 31° to its shortest bond (to Pd)", "isotope": "105Pd", "quadrupole_coupling_size_MHz": 11.0, "highest_NQR_line_MHz": 3.04}, "Ag": {"Vzz_1e21_V_per_m2": -1.66, "asymmetry": 0.01}}}, "ground_state": {"method": "r²SCAN", "program": "our DFT code", "energy_above_hull_meV_per_atom": 8, "magnetic_order": "none"}, "notes_on_the_results": {"notes": ["By Löwdin's projections, Pd's d orbitals hold 9.49 electrons, and dxy + dx²−y² − (dxz + dyz)/2 − dz² is +0.02, with z along the axis of Vzz. These counts move charge from anions to cations, so they compare only between sites with like neighbours, and to about 0.03 electron. A positive imbalance makes Vzz more positive, but uneven p orbitals, which aren't counted, often outweigh it.", "At Ag, a coarser mesh of k-points may change the gradient by up to a quarter, or by 0.04 × 10²¹ V/m² where it is small.", "The remaining notes are on the crystal's structure and ground state.", "The crystal lies 8 meV per atom above another structure of this formula, one from the Materials Project in space group R-3m."]}, "run_times": {"this_property": ["Our DFT code, r²SCAN single point with electric field gradients, 2 runs (4 atoms): 11 s (6,480 k-points) and 60 s (16,000 k-points) on 16 vCPUs.", "Our DFT code, r²SCAN single point (4 atoms, 3,430 k-points): 24 s on 16 vCPUs (Intel Xeon).", "Together these used 25 vCPU-minutes."]}}